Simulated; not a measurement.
{"formula": "Mg2ZrPd", "space_group": "Cmcm", "property": "orbital make-up of the electronic states", "method": {"name": "r²SCAN, with Löwdin's projections of the states", "program": "our DFT code", "known_error": "In our tests on 61 crystals, our DFT code and VASP agreed within 0.05 eV on a centre and 1 point on a share nine times in ten, but another choice of orbitals often changes a share by 10 to 60% of itself, and typically moves a centre by 0.1 eV, or by 0.3 for an early metal's d and 0.7 for a metal's p."}, "notes": ["Our DFT code projects the states on free atoms' orbitals, made orthogonal by Löwdin's method, and our own script averages over energy, so counts and shares are approximate.", "A shell's centre is the mean energy of the middle 80% of its filled states, over all its element's atoms, and its marks are the means around their 10% and 90% points. Its count includes its share of the bonds, so a formally empty shell has one too.", "Energies are from the Fermi level, and states are counted down to −12 eV, or −17 for Zr 4d. A shell may have gaps between its marks, so its centre is a mean and needn't be a level. Weight in a distant band can pull a mark far out, and the centre too.", "Densities of states are of both spins, and are converged to about 5%, except beside narrow peaks and in dips. Those at the Fermi level are averaged over about 0.1 eV, so beside a steep edge they take in its tail.", "The rest of the states lies in shells that aren't named, such as most elements' outer s, or in no orbital, as between the atoms. Most metals' empty p shells aren't projected on, so their neighbours' counts and shares take in part of that weight."], "values": {"filled_shells": {"Zr 4d": {"electrons_per_atom": 3.3, "centre_eV": -1.7, "lower_mark_eV": -4.2, "upper_mark_eV": -0.2}, "Pd 4d": {"electrons_per_atom": 9.4, "centre_eV": -3.81, "lower_mark_eV": -4.4, "upper_mark_eV": -2.8}}, "states_at_the_fermi_level_per_eV_per_atom": 0.61, "mean_states_per_eV_per_atom_in_ranges_from_the_fermi_level": {"−1.5 to 0 eV": 0.58, "−0.3 to 0 eV": 0.64, "0 to 0.3 eV": 0.64, "0 to 1.5 eV": 0.79}, "shares_at_the_fermi_level_percent": {"Zr 4d": 56, "Pd 4d": 5, "the rest": 39}, "states_at_the_fermi_level_per_eV_per_atom_of_its_element": {"Zr 4d": 1.38, "Pd 4d": 0.12}}, "structure": {"cell": {"a": 3.656, "b": 10.078, "c": 8.612}, "sites": [["Mg", "8f", 0, 0.1402, 0.0489], ["Zr", "4c", 0, 0.4431, 0.25], ["Pd", "4c", 0, 0.7431, 0.25]], "relaxed_in": "r²SCAN", "starting_structure": "a calculated one from the Alexandria database"}, "ground_state": {"method": "r²SCAN", "program": "our DFT code", "energy_above_hull_meV_per_atom": 79, "magnetic_order": "none"}, "notes_on_the_results": {"notes": ["Within 1.5 eV of the Fermi level the density of states, per eV and atom and averaged over about 0.1 eV, is highest (1.16) at +1.35 eV. Within 1.5 eV of the Fermi level it is lowest (0.40) at the lower end of that range."]}, "run_times": {"this_property": ["Our DFT code, r²SCAN single point with density of states (8 atoms, 400 k-points, 2,888-point k-mesh for the density of states): 37 s on 16 vCPUs (Intel Xeon)."]}}